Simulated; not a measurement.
{"formula": "LaNi2Pd3", "space_group": "P6/mmm", "property": "magnetic ordering temperature, exchange couplings and magnons", "method": {"name": "r²SCAN linear response, with a classical Monte Carlo", "program": "The DFT code and UppASD 6.0.2"}, "notes": ["The spins are turned slightly, with all the electrons free to relax, and the energy is mapped on E = −Σ J e·e over pairs of unit vectors, so a positive J favours parallel spins.", "The Curie–Weiss temperature is much rougher than an ordering temperature, and can have the wrong sign where couplings compete.", "A coupling's neighbours are the number of such pairs that an atom of its first site has, on average.", "The remaining notes are on the crystal's structure and ground state.", "r²SCAN can give a metal moments that are too large, or that the real one lacks, and can choose the wrong order."], "caution": "Some of these results are doubtful; see the notes after them.", "structure": {"cell": {"a": 5.328, "c": 4.095}, "sites": [["La", "1a", 0, 0, 0], ["Ni", "2c", "1/3", "2/3", 0], ["Pd", "3g", 0.5, 0, 0.5]], "relaxed_in": "r²SCAN", "starting_structure": "a calculated one from the Open Quantum Materials Database"}, "values": {"curie_temperature_K": 222, "mean_field_temperature_K": 253, "curie_weiss_temperature_K": 253, "model_keeps_the_order": true, "magnon_bandwidth_meV": 259, "spin_wave_stiffness_meV_Å2": 944, "exchange_stiffness_pJ_per_m": 5.0, "mean_spins_with_what_they_induce_μB": {"Ni": 0.67}, "chief_couplings": [{"pair": "Ni–Ni", "distance_Å": 3.08, "neighbours": 3, "J_meV": 4.79}, {"pair": "Ni–Ni", "distance_Å": 4.09, "neighbours": 2, "J_meV": 0.03}, {"pair": "Ni–Ni", "distance_Å": 5.12, "neighbours": 6, "J_meV": 3.81}, {"pair": "Ni–Ni", "distance_Å": 5.33, "neighbours": 6, "J_meV": 2.15}, {"pair": "Ni–Ni", "distance_Å": 6.15, "neighbours": 3, "J_meV": 0.67}, {"pair": "Ni–Ni", "distance_Å": 6.72, "neighbours": 12, "J_meV": 0.87}, {"pair": "Ni–Ni", "distance_Å": 8.14, "neighbours": 6, "J_meV": 0.51}, {"pair": "Ni–Ni", "distance_Å": 8.19, "neighbours": 2, "J_meV": -0.43}]}, "ground_state": {"method": "r²SCAN", "program": "dft", "energy_above_hull_meV_per_atom": 117, "magnetic_order": "ferromagnetic"}, "notes_on_the_results": {"notes": ["In this calculation it is a metal. The moments on La (0.13 μB) and Pd (0.13 μB) count as induced, and not as spins. Induced moments are by Hirshfeld's partitioning.", "All of one atom's couplings add up to: Ni +65.3 meV. The model fades them out between 12 and 24 Å, and each sum is of the faded ones, though the chief couplings are given whole.", "In the model this order is stable against every small turn, so no spiral, canting or other order lies lower.", "Moments this small change their size as they turn, which the model leaves out, so the temperatures may be wrong by a factor of two or more.", "The magnons are from linear spin-wave theory without anisotropy. The higher magnons would be broadened by the electrons' spin flips. The model holds these small moments at a fixed size, so its magnons may be far off.", "The response is on a k-mesh of 1,200 points, with a smearing of 0.1 eV.", "A metal's distant couplings converge slowly. In our test on 142 metals of up to 16 atoms, by the force theorem, a k-mesh 1.5 times as fine, with the couplings faded out by 36 Å, changed the mean-field temperature by a median 1%. It changed those stiffnesses and magnon speeds that we would give as values by a median 3%, and one in ten by over 14%, and it reversed the order's stability against small turns in 9 of the metals."]}, "run_times": {"this_property": ["r²SCAN single point (6 atoms, 175 k-points, spin-polarised, light settings): 10 s on 4 vCPUs (Intel Xeon).", "r²SCAN single point with exchange couplings (6 atoms, 1,200 k-points, spin-polarised): 7.4 min on 8 vCPUs (Intel Xeon).", "UppASD, classical Heisenberg Monte Carlo temperature scan with the model's ground state and spin waves (2 spins and 1,141 couplings per cell, supercells of some thousands of spins): 8.3 min on 2 vCPUs (AMD EPYC).", "Together these used 77 vCPU-minutes."]}}